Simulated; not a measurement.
{"formula": "AuScAs2O7", "space_group": "C2", "property": "lattice thermal conductivity", "of": {"temperature_K": 300}, "method": {"name": "harmonic phonons by finite displacements in r²SCAN", "program": "Our DFT code for the forces and phonopy 4.13 for the interpolation, with our own scripts for the force constants and sums", "known_error": "In our tests of r²SCAN, 11 of 136 crystals with a measured structure had an imaginary mode, and in 7 crystals whose lowest mode was at 20i to 73i cm⁻¹, VASP's lay within 9 cm⁻¹ of it."}, "notes": ["Wavevectors q are in the reciprocal axes of the conventional cell.", "The values leave out spin–orbit coupling.", "The remaining notes are on the crystal's structure and ground state.", "In our tests on compounds of Rh, Ir, Pd, Pt or Au with oxygen or a halogen, the gap in r²SCAN was typically 30 to 50% narrower than HSE06's, which may itself be too wide.", "With spin–orbit coupling a gap in r²SCAN is usually too narrow, so it needn't be nearer the real one than the gap without."], "caution": "The crystal's structure or ground state is in some doubt; see the notes after the results.", "structure": {"cell": {"a": 7.041, "b": 8.383, "c": 5.055, "beta": 101.44}, "sites": [["Au", "2a", 0, 0, 0], ["Sc", "2a", 0, 0.5478, 0], ["As", "4c", 0.2157, 0.2144, 0.4273], ["O", "2b", 0, 0.1367, 0.5], ["O", "4c", 0.1284, 0.7264, 0.2795], ["O", "4c", 0.1634, 0.3809, 0.2514], ["O", "4c", 0.2217, 0.5634, 0.7671]], "relaxed_in": "r²SCAN", "starting_structure": "a calculated one from the Open Quantum Materials Database"}, "values": {"conductivity_W_per_m_K": null}, "ground_state": {"method": "r²SCAN", "program": "our DFT code", "energy_above_hull_meV_per_atom": 104, "magnetic_order": "none"}, "notes_on_the_results": {"notes": ["No conductivity was calculated, since the Boltzmann equation needs every phonon to be real.", "There are imaginary modes at 1 of the 6 wavevectors that were calculated. The lowest calculated mode is 26i cm⁻¹ at q = (1/2, 1/2, 1/2). It has 83% of its kinetic energy on Au and 12% on O, and moves the atoms mostly along b. So the crystal would distort at 0 K, unless zero-point motion prevents it. Heat can make such a structure stable, which harmonic phonons can't show.", "The remaining notes are on the crystal's structure and ground state.", "The crystal's relaxation moved far from the starting structure."]}, "run_times": {"this_property": ["Our DFT code, r²SCAN single point, 37 runs (11 atoms, 192 k-points): 26 to 46 s each on 4 vCPUs (Intel Xeon), summing to 24 min.", "Our DFT code, r²SCAN single point, 118 runs (22 atoms, 96 k-points): 11 to 92 s each on 16 vCPUs, summing to 64 min.", "Our DFT code, r²SCAN DFPT permittivity and Born charges with their ground state (11 atoms, 96 k-points, further k-points of its own for the field's response): 25 s on 16 vCPUs (Intel Xeon).", "phonopy, phonon spectrum and thermal properties from given force constants (11 atoms): 8 s on 4 vCPUs (Intel Xeon).", "phonopy, phonon density of states from given force constants (11 atoms): 4 s on 4 vCPUs (Intel Xeon).", "Together these used 19 vCPU-hours."]}}